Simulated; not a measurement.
{"formula": "Hf2ZrNi4Sb4", "space_group": "I-42m", "property": "relaxed structure and formation energy", "method": {"name": "r²SCAN", "program": "dft", "known_error": "On compounds other than oxides and halides in our tests, it missed measured formation enthalpies by 0.06 eV per atom and volumes by 1.6% on average. Its competing phases and elements may have used one too. Put on one zero, their energies agreed within 0.13 meV per atom in nine of ten, but about one magnetic run in fifty ended in another state."}, "notes": ["A learned potential took the relaxation's first steps, and DFT finished it. No distortion of lower symmetry was looked for, except any that an order of spins or orbitals brings, so the crystal may be unstable against one.", "The values with spin–orbit coupling rest on a further run, with no atom moved. All the others leave it out.", "The hull is built from a list of measured and predicted phases of these elements, in the same method. Most of those were relaxed by a learned potential and then loosely by DFT, which in a few left the potential's cell as it was.", "In our tests the cohesive energies of 22 transition metals missed by 0.4 eV per atom on average, and a compound carries its elements' errors in proportion.", "A label such as Sb1 counts that element's sites, in the structure's order.", "Our list of phases has no other structure of this formula, so none was compared."], "caution": "Some of these results are doubtful; see the notes after them.", "structure": {"cell": {"a": 6.053, "c": 11.943}, "sites": [["Hf", "4d", 0, 0.5, 0.25], ["Zr", "2a", 0, 0, 0], ["Ni", "8i", 0.2399, 0.2399, 0.1298], ["Sb", "4c", 0, 0.5, 0], ["Sb", "4e", 0, 0, 0.2631]], "relaxed_in": "r²SCAN", "before_relaxation": {"source": "a calculated one from the Open Quantum Materials Database", "space_group": "I-42m", "cell": {"a": 6.081, "c": 12.006}, "sites": [["Hf", "4d", 0, 0.5, 0.25], ["Zr", "2a", 0, 0, 0], ["Ni", "8i", 0.2409, 0.2409, 0.1299], ["Sb", "4c", 0, 0.5, 0], ["Sb", "4e", 0, 0, 0.2629]]}}, "values": {"formation_energy_eV_per_atom": -0.691, "energy_above_hull_meV_per_atom": 0, "cohesive_energy_eV_per_atom": 4.98, "band_gap_eV": 0.8, "gap_is_direct": false, "least_direct_gap_eV": 1.09, "density_g_per_cm3": 8.88, "volume_Å3_per_atom": 19.89, "magnetic_order": "none", "formation_energy_with_spin_orbit_eV_per_atom": -0.688, "band_gap_with_spin_orbit_eV": 0.8, "least_direct_gap_with_spin_orbit_eV": 1.08, "dimensions_of_bonding": 3, "is_polar": false, "nearest_neighbours_Å": {"Ni–Sb": 2.57, "Zr–Ni": 2.57, "Hf–Ni": 2.58}, "neighbours": {"Hf": "4 Ni at 2.58 Å and 6 Sb (2 at 2.99 and 4 at 3.03 Å)", "Zr": "4 Ni at 2.57 Å and 6 Sb (4 at 3.03 and 2 at 3.14 Å)", "Ni": "4 Sb (1 at 2.57, 1 at 2.60 and 2 at 2.64 Å), 1 Zr at 2.57 Å and 2 Hf at 2.58 Å", "Sb1": "4 Ni at 2.64 Å, 2 Hf at 2.99 Å and 2 Zr at 3.03 Å", "Sb2": "4 Ni (2 at 2.57 and 2 at 2.60 Å), 4 Hf at 3.03 Å and 1 Zr at 3.14 Å"}, "lowest_mixture_of_other_formulas": [{"formula": "Hf3Ni4Sb4", "space_group": "I-42m", "share_of_atoms": 0.667, "formation_energy_eV_per_atom": -0.67, "structure_is_from": "OQMD"}, {"formula": "Zr3Ni4Sb4", "space_group": "I-42m", "share_of_atoms": 0.333, "formation_energy_eV_per_atom": -0.731, "structure_is_from": "OQMD"}], "energy_above_that_mixture_meV_per_atom": 0}, "notes_on_the_results": {"notes": ["The formation energy is relative to hcp Hf, ω-Zr (lower in r²SCAN than its usual form), ferromagnetic fcc Ni and rhombohedral Sb.", "The relaxed crystal is itself among the listed phases, one from OQMD.", "No moments survive from a start with parallel spins.", "The band gap is indirect, from the zone-boundary point k = (0.5, 0.5, 0) to a point near k = (0.08, 0, 1). The least direct gap lies at a point near k = (0.05, 0.01, 0.13). Here k is in the reciprocal axes of the conventional cell.", "Without spin–orbit coupling, a narrow gap in r²SCAN of a compound of Sb, Te, Hg or Tl can be too wide as well as too narrow."]}, "run_times": {"relaxation_and_ground_state": ["The learned potential PET-OMat, first guess at the structure, which DFT may not use (11 atoms): 8 s on 4 vCPUs (Intel Xeon).", "r²SCAN single point, 4 runs (11 atoms): from 16 s (75 k-points) to 24 s (75 k-points, spin-polarised) on 4 vCPUs (AMD EPYC), summing to 84 s.", "r²SCAN relaxation (11 atoms, 5×5×5 k-mesh, 5 steps): 27 s on 4 vCPUs (AMD EPYC).", "r²SCAN single point with band energies, 5 runs (11 atoms, 5×5×5 k-mesh): from 21 s (bands at 15 k-points) to 37 s (bands at 71 k-points) on 4 vCPUs (AMD EPYC), summing to 2.2 min.", "r²SCAN+SOC single point with band energies (11 atoms, 75 k-points, bands at 11 k-points): 23 s on 16 vCPUs (AMD EPYC).", "Together these used 23 vCPU-minutes."]}}